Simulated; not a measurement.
{"formula": "Ag5Au2Zn12", "space_group": "C2/m", "property": "plasma frequency and Fermi velocity", "method": {"name": "r²SCAN", "program": "The DFT code and BoltzTraP2 26.3.1", "known_error": "In our tests on 28 metals, its plasma frequencies missed the measured ones by 13% in the median and were mostly too high, most of all in the magnets Fe and FeSn, at 1.7 and 2.6 times the measured."}, "notes": ["BoltzTraP2 interpolated the bands from 4242 irreducible k-points. The sums over the Fermi surface are at 300 K, without spin–orbit coupling. The plasma frequency is Drude's, unscreened. All electrons are taken to have one mean free path λ, which isn't calculated. Correlations that make electrons heavier are left out."], "values": {"plasma_frequency_eV": 6.37, "rms_fermi_velocity_1e5_m_per_s": 10.4, "resistivity_times_mean_free_path_1e-16_ohm_m2": 13.4, "lowest_plasma_frequency_eV": 5.34, "highest_plasma_frequency_eV": 7.08, "resistivity_times_mean_free_path_along_best_axis_1e-16_ohm_m2": 11.0, "resistivity_times_mean_free_path_along_worst_axis_1e-16_ohm_m2": 18.0}, "structure": {"cell": {"a": 12.25, "b": 8.222, "c": 5.925, "beta": 91.66}, "sites": [["Ag", "2a", 0, 0, 0], ["Ag", "4i", 0.2372, 0, 0.0335], ["Ag", "4i", 0.3213, 0, 0.5662], ["Au", "4h", 0, 0.2664, 0.5], ["Zn", "4i", 0.1104, 0, 0.4091], ["Zn", "4i", 0.4511, 0, 0.1953], ["Zn", "8j", 0.1051, 0.2729, 0.1148], ["Zn", "8j", 0.1884, 0.2311, 0.7114]], "relaxed_in": "r²SCAN", "starting_structure": "a calculated one from the Alexandria database"}, "ground_state": {"method": "r²SCAN", "program": "dft", "energy_above_hull_meV_per_atom": 50, "magnetic_order": "none"}, "notes_on_the_results": {"notes": ["The plasma frequency is 7.08 eV at 14° from the normal to the ab plane, 6.56 along b and 5.34 at 14° from a, with a root mean square of 6.37. On their own k-mesh, these sums have 0.22 states per eV and atom at the Fermi level.", "The resistivity times λ is 11.0 × 10⁻¹⁶ Ω m² at 17° from the normal to the ab plane, 12.8 along b and 18.0 at 17° from a, with a harmonic mean of 13.4."]}, "run_times": {"this_property": ["r²SCAN single point with band energies, 15 runs (19 atoms, 180 k-points): from 34 s (bands at 74 k-points) to 1.7 min (bands at 320 k-points) on 16 vCPUs (Intel Xeon), summing to 18 min.", "BoltzTraP2, band interpolation and Boltzmann transport, 4 runs (19 atoms, 6 bands): from 13 s (74 irreducible k-points) to 35 s (1,505 irreducible k-points) on 4 vCPUs (AMD EPYC), summing to 86 s.", "BoltzTraP2, band interpolation and Boltzmann transport (19 atoms, 6 bands, 4,242 irreducible k-points): 67 s on 32 vCPUs (AMD EPYC).", "Together these used 5.5 vCPU-hours."]}}